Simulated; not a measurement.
{"formula": "Ba2SrWO6", "space_group": "Fm-3m", "property": "orbital make-up of the electronic states", "method": {"name": "r²SCAN, with Löwdin's projections of the states", "program": "our DFT code", "known_error": "In our tests on 61 crystals, our DFT code and VASP agreed within 0.05 eV on a centre and 1 point on a share nine times in ten, but another choice of orbitals often changes a share by 10 to 60% of itself, and typically moves a centre by 0.1 eV, or by 0.3 for an early metal's d and 0.7 for a metal's p."}, "notes": ["Our DFT code projects the states on free atoms' orbitals, made orthogonal by Löwdin's method, and our own script averages over energy, so counts and shares are approximate.", "A shell's centre is the mean energy of the middle 80% of its filled states, over all its element's atoms, and its marks are the means around their 10% and 90% points. Its count includes its share of the bonds, so a formally empty shell has one too.", "What a shell has below the lowest energy that is counted, as in the 2s bands of N, O and F, is left out, so its count can be short.", "Energies are from the valence-band top, and states are counted down to −12 eV, or −17 for Ba 5p. A shell may have gaps between its marks, so its centre is a mean and needn't be a level. Weight in a distant band can pull a mark far out, and the centre too.", "The shares of the highest filled and the lowest empty state are means over any states that are degenerate with them. Those within 0.3 eV can differ, since a flatter band nearby can outweigh that state.", "The rest of the states lies in shells that aren't named, such as most elements' outer s, or in no orbital, as between the atoms. Most metals' empty p shells aren't projected on, so their neighbours' counts and shares take in part of that weight.", "The empty d shells of Ba and Sr are projected on for the shares, and not for the counts.", "The d shells of Ba and Sr are wide enough to take in part of the neighbours' states, so their weight in the filled states can be too high.", "These states are calculated without spin–orbit coupling, which would split Ba 5p and W 5d.", "The remaining notes are on the crystal's structure and ground state.", "In a wide-gap oxide of Ti, V, Nb, Ta, Mo or W, the gap in r²SCAN is typically 0 to 15% below the measured edge of absorption, by our tests."], "structure": {"cell": {"a": 8.611}, "sites": [["Ba", "8c", 0.25, 0.25, 0.25], ["Sr", "4a", 0, 0, 0], ["W", "4b", 0.5, 0.5, 0.5], ["O", "24e", 0.2769, 0, 0]], "relaxed_in": "r²SCAN", "starting_structure": "a calculated one from the Materials Project"}, "values": {"filled_shells": {"Ba 5p": {"electrons_per_atom": 5.9, "centre_eV": -11.26, "lower_mark_eV": -11.4, "upper_mark_eV": -11.1}, "W 5d": {"electrons_per_atom": 3.0, "centre_eV": -3.81, "lower_mark_eV": -4.2, "upper_mark_eV": -3.6}, "O 2p": {"electrons_per_atom": 5.1, "centre_eV": -1.73, "lower_mark_eV": -3.9, "upper_mark_eV": -0.3}}, "shares_within_0.3_eV_of_the_valence_band_top_percent": {"O 2p": 96, "Ba 5d": 2, "the rest": 1}, "shares_within_0.3_eV_of_the_conduction_band_bottom_percent": {"W 5d": 59, "Ba 5d": 13, "Sr 4d": 13, "O 2p": 12, "the rest": 3}, "shares_of_the_highest_filled_state_percent": {"O 2p": 99, "the rest": 1}, "shares_of_the_lowest_empty_state_percent": {"W 5d": 61, "Ba 5d": 15, "Sr 4d": 14, "O 2p": 7, "the rest": 3}}, "ground_state": {"method": "r²SCAN", "program": "our DFT code", "energy_above_hull_meV_per_atom": 23, "magnetic_order": "none"}, "notes_on_the_results": {"notes": ["The highest energy at which Ba 5p holds most of the states is −11.09 eV, and the next band begins 6.70 eV above that.", "The remaining notes are on the crystal's structure and ground state.", "The crystal lies 23 meV per atom above another structure of this formula, one from the Materials Project in space group C2/m."]}, "run_times": {"this_property": ["Our DFT code, r²SCAN single point with density of states, 2 runs (10 atoms, 5×5×5 k-mesh, 11×11×11 k-mesh for the density of states): 7 to 8 s each on 16 vCPUs (Intel Xeon).", "Of these, the runs added for the analysis of the shells (methods run: r²SCAN) used 1.9 vCPU-minutes.", "Of these, the runs added for the analysis of the band edges (methods run: r²SCAN) used 2.1 vCPU-minutes.", "A calculation may also rest on runs that weren't added for it."]}}